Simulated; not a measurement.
{"formula": "Pb3ZrTi2O9", "space_group": "Cm", "property": "point defect", "of": {"defect": "Zr on Ti's site", "site": ["Ti", "2a", 0.3055, 0, 0.8242]}, "method": {"name": "HSE06 supercell at one k-point, with the atoms held where r²SCAN left them after a search in PBEsol, and corrected for its size", "program": "VASP 6.6.1, with our DFT code for the band gap and the permittivities, and pydefect 0.10.1 for the correction"}, "notes": ["VASP then ran HSE06 on one of the defect's structures and on the perfect cell, with the atoms held. Those are the states that were stable in r²SCAN or might become so, with any other spin that lay lowest in PBEsol but that neither of the two could hold, and the hybrid hasn't tested any other charge. The valence-band top is the perfect cell's highest level, moved by r²SCAN's step from its k-point to the true top, and the gap of 3.4 eV is HSE06's by our DFT code. These values leave out spin–orbit coupling, which narrows the ground state's gap by 0.03 eV.", "Where Zr has a partly filled d or f shell, its levels are less sure, since its structures and spins come from semilocal functionals, and a hybrid too can misplace such a shell.", "An electron that might trap itself beside it wasn't sought. Only the nearest neighbours are listed, so longer bonds may be left out.", "In such a compound of Pb and Ti, HSE06's gap may be too wide as well as too narrow, and the levels' depths err with it.", "The remaining notes are on the crystal's structure and ground state.", "The gap in r²SCAN is typically 20 to 30% too narrow, by our tests."], "values": {"host_band_gap_eV": 3.38, "stable_charges": [0], "transition_levels": []}, "structure": {"cell": {"a": 10.277, "b": 5.603, "c": 7.035, "beta": 85.87}, "sites": [["Pb", "2a", 0, 0, 0], ["Pb", "2a", 0.3346, 0, 0.3257], ["Pb", "2a", 0.6577, 0, 0.6918], ["Zr", "2a", 0.976, 0, 0.4957], ["Ti", "2a", 0.3055, 0, 0.8242], ["Ti", "2a", 0.6511, 0, 0.1651], ["O", "2a", 0.1192, 0, 0.6615], ["O", "2a", 0.4409, 0, -0.0332], ["O", "2a", 0.7878, 0, 0.3039], ["O", "4b", 0.0345, 0.2623, 0.297], ["O", "4b", 0.1962, 0.2527, -0.0254], ["O", "4b", 0.358, 0.2449, 0.6414]], "relaxed_in": "r²SCAN", "starting_structure": "a calculated one from the Materials Project"}, "ground_state": {"method": "r²SCAN", "program": "our DFT code", "energy_above_hull_meV_per_atom": 20, "magnetic_order": "none"}, "notes_on_the_results": {"notes": ["Charges from +2 to −2 were calculated, in a supercell of 90 atoms whose images lie 10.3 Å apart. There, at one mean-value k-point, away from Γ, VASP relaxed 18 defect structures with PBEsol, and then, with r²SCAN, the best at each charge that the defect held. A relaxation stops, often at its first step in the second functional, once it is predicted to gain under 4 meV more in the first or 8 meV in the second, and that gain is counted. One that runs out of steps may have up to 50 meV left. The size correction (after Kumagai and Oba) uses a static permittivity of 22 to 172 by axis. Of two sites it is on the one that is lowest at a charge of 0, by 0.03 eV in PBEsol. Its other charges were started only there, and on another site its levels may differ.", "The defect is neutral at every Fermi level, with no level found in the gap. No positive state was found to be stable in the gap. No negative state was found to be stable in the gap.", "Counting from the valence-band top, the study from r²SCAN's energies, in the same gap, has no level in the gap.", "At a charge of 0, it has 6 O at 1.99 to 2.29 Å, where Ti had 6 O at 1.77 to 2.30 Å."], "on_the_method": {"known_error": "This sort of defect wasn't checked systematically, but donors' levels deeper than 0.1 eV were 0.3 eV from measured ones on average, and anion vacancies' 0.5 eV."}}, "run_times": {"this_property": ["Our DFT code, r²SCAN single point (15 atoms, 48 k-points): 14 s on 4 vCPUs (Intel Xeon).", "Our DFT code, HSE06 single point with band energies (15 atoms, 48 k-points, bands at 4 k-points): 63 s on 16 vCPUs (AMD EPYC).", "Our DFT code, r²SCAN single point with band energies (15 atoms, 90 k-points, bands at 4 k-points): 22 s on 4 vCPUs (Intel Xeon).", "Our DFT code, r²SCAN DFPT Γ-point phonons, permittivity and Born charges with their ground state (15 atoms, 48 k-points, further k-points of its own for the field's response): 40 s on 16 vCPUs (AMD EPYC).", "Our DFT code, r²SCAN DFPT Γ-point phonons with their ground state (15 atoms, 240 k-points): 98 s on 16 vCPUs (AMD EPYC).", "pydefect, finite-size charge corrections, 19 runs: 2 to 10 s each on 4 vCPUs (AMD EPYC), summing to 69 s.", "Its runs, timed or not, include those on the perfect crystal, and the semilocal search for the defect's structures."]}}